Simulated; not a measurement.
{"formula": "GaAs", "space_group": "F-43m", "property": "vacancy", "of": {"defect": "Ga vacancy", "charge": 0}, "method": {"name": "r²SCAN supercell, relaxed in a fixed cell", "program": "dft", "known_error": "In 25 pure metals the vacancy's energy was 0.3 eV from the measured one on average and up to 1.1 eV off, and five vacancies other than O's in compounds with a gap were 0.2 to 1.1 eV too low; no alloy or metallic compound was checked, and of magnetic compounds only two oxides, whose O vacancies were 0.3 and 0.9 eV too high."}, "notes": ["It is in a supercell of 64 atoms that repeats every 11.3 Å.", "In the compound the chemical potential of Ga is at most its element's, and wherever it is lower, the vacancy costs less by as much.", "The search can miss a lower form, in which a neighbouring anion moves into the empty site. Our studies of charges, which also began from that form, put 8 of 47 such vacancies 0.3 to 1.2 eV lower when neutral.", "This functional tends to spread holes that may really be localised, with a distortion and a deep level, and no starting structure was made to localise a single one.", "Only the neutral defect was calculated, though in a crystal with a gap a charged one may cost less."], "caution": "Some of these results are doubtful; see the notes after them.", "values": {"formation_energy_with_its_atom_put_in_its_element_eV": 3.64, "the_same_with_no_atom_moved_eV": 3.98, "element_as": "α-Ga (space group Cmce)", "change_of_net_moment_muB": null}, "structure": {"cell": {"a": 5.666}, "sites": [["Ga", "4a", 0, 0, 0], ["As", "4c", 0.25, 0.25, 0.25]], "relaxed_in": "r²SCAN", "starting_structure": "a measured one from the Crystallography Open Database"}, "ground_state": {"method": "r²SCAN", "program": "dft", "energy_above_hull_meV_per_atom": 0, "magnetic_order": "none"}, "notes_on_the_results": {"notes": ["Relaxing moves the nearest atoms: 4 As by 0.20 Å inwards.", "It has no moment in this cell, where both spins share an odd number of electrons equally, though a lone vacancy would have at least one unpaired. The crystal's gap in r²SCAN is 0.96 eV, and the vacancy leaves 3.0 holes in the valence band or near it. Electrons or holes crowd the band of so small a cell, and an estimate of that, 0.20 eV, has been taken off the energy. Even so, the vacancy's energy can lie 0.5 eV from a lone one's.", "A learned potential (PET-OMat) gave DFT its first guess, and found no other low minimum by pushing the atoms around this vacancy. A further starting structure for DFT had a new bond between two of the vacancy's anions. That gave no clearly lower form.", "The remaining notes are on the crystal's structure and ground state.", "At its size, the gap in r²SCAN is typically 20 to 40% too narrow, by our tests, and can be under half the real one."]}, "run_times": {"this_property": ["The learned potential PET-OMat, relaxations of a supercell with a vacancy (63 atoms, 1 defect position): 32 s on 16 vCPUs (AMD EPYC).", "r²SCAN relaxation in a fixed cell, 3 runs (2×2×2 k-mesh): from 29 s (64 atoms, 4 steps) to 66 s (63 atoms, 7 steps) on 16 vCPUs (AMD EPYC), summing to 2.4 min.", "r²SCAN single point, 5 runs (63 atoms): from 38 s (32 k-points) to 2.8 min (2×2×2 k-mesh, spin-polarised) on 16 vCPUs (AMD EPYC), summing to 8.2 min.", "r²SCAN single point, 3 runs: from 4 s (2 atoms, 1,024 k-points) to 63 s (63 atoms, 2×2×2 k-mesh) on 4 vCPUs (AMD EPYC), summing to 71 s.", "Together these used 3.0 vCPU-hours.", "Its runs, timed or not, include those on the perfect crystal, but not any shared ones behind its element's energy."]}}